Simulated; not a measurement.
{"formula": "MnV2O4", "space_group": "Fd-3m", "property": "the elastic constants, and the bulk, shear and Young's moduli, in a hybrid", "method": {"name": "small strains in a hybrid, starting from the crystal as relaxed in HSEsol", "program": "dft", "run_in": "HSEsol", "in_general": "The crystal is strained slightly along each independent direction, in the hybrid that relaxed it and its own magnetic order. Each cell's atoms are relaxed on a coarse k-mesh, and r²SCAN's change of stress on a fine one corrects for that, except in a magnetic or correlated insulator, or where a strain nearly closes r²SCAN's gap. The moduli are Hill's means at 0 K. The DFT code relaxes the crystal and each strained cell's atoms, and gives the stresses. Our own scripts combine them and fit the constants."}, "caution": "Some of these results are doubtful; see the notes after them.", "structure": {"origin_choice": 2, "cell": {"a": 8.43}, "sites": [["Mn", "8a", 0.125, 0.125, 0.125], ["V", "16d", 0.5, 0.5, 0.5], ["O", "32e", 0.2628, 0.2628, 0.2628]], "relaxed_in": "HSEsol", "starting_structure": "a measured one from the Crystallography Open Database"}, "values": {"bulk_modulus_in_GPa": null, "shear_modulus_in_GPa": null, "Young's_modulus_in_GPa": null}, "notes_on_the_results": {"notes": ["There are no reliable elastic constants in HSEsol. A strained cell lies 1.1 meV per atom lower than it would if its stress were linear in the strain, so the stresses give no reliable elastic constants. That can happen where a strain lets an open shell's orbitals or spins settle into another state, or where the crystal is near an instability.", "A linear fit to the stresses all the same gives, in GPa, C₁₁ = 208, C₁₂ = 189, C₄₄ = 81.0 (atoms relaxed under strains of about 1%, averaged over magnetic domains). Hill's mean of those gives a bulk modulus of 196 GPa and a shear modulus of 36.5 GPa. These numbers may be far off, and don't count as results."]}, "run_times": {"this_calculation": ["HSEsol relaxation in a fixed cell for the elastic constants, 5 runs (14 atoms, 4×4×4 k-mesh, spin-polarised): from 2.5 min (3 steps) to 72 min (14 steps) on 16 vCPUs, summing to 2.3 h."]}}